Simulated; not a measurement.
{"formula": "AgIr(SO4)2", "space_group": "C2/m", "property": "point defect", "of": {"defect": "Sr on Ag's site"}, "method": {"name": "r²SCAN supercell at one k-point, searched from several starting structures in PBEsol, corrected for its size, and set against HSE06's band edges", "program": "VASP 6.6.1, with our DFT code for the band edges and the permittivity, and pydefect 0.10.1 for the correction"}, "notes": ["Charges from +1 to −1 were calculated, in a supercell of 96 atoms whose images lie 10.5 Å apart. There, at one mean-value k-point, away from Γ, VASP relaxed ten defect structures with PBEsol, and then, with r²SCAN, the best at each charge that the defect held. A relaxation stops, often at its first step in the second functional, once it is predicted to gain under 4 meV more in the first or 8 meV in the second, and that gain is counted. One that runs out of steps may have up to 50 meV left. The size correction (after Kumagai and Oba) uses a static permittivity of 5.0 to 9.9 by axis.", "Only the nearest neighbours are listed, so longer bonds may be left out. In such a compound of Ir, HSE06's gap may be too wide as well as too narrow, and the levels' depths err with it. The edges' error also passes into the formation energies of charged states, and of those with a shallow or localised carrier.", "The remaining notes are on the crystal's structure and ground state.", "r²SCAN puts Cu's and Ag's filled d levels too high, so such a compound's gap is typically 0.8 to 1.5 eV too narrow, and can close."], "caution": "Some of these results are doubtful; see the notes after them.", "structure": {"cell": {"a": 7.971, "b": 5.164, "c": 7.334, "beta": 93.21}, "sites": [["Ag", "2a", 0, 0, 0], ["Ir", "2c", 0, 0, 0.5], ["S", "4i", 0.3666, 0, 0.7143], ["O", "4i", 0.2544, 0, 0.5464], ["O", "4i", 0.2884, 0, 0.8865], ["O", "8j", 0.0209, 0.2643, 0.2932]], "relaxed_in": "r²SCAN", "starting_structure": "a calculated one, made by putting other elements into a structure from the Materials Project or the Crystallography Open Database and relaxing it with the learned potential PET-OMat"}, "values": {"host_band_gap_eV": 3.62, "stable_charges": [1, 0], "further_charges_may_be_stable": true, "transition_levels": [{"charges": "+1/0", "above_valence_band_eV": 2.48, "below_conduction_band_eV": 1.14}], "formation_energy_with_fermi_level_at_valence_band_top_eV": {"+1": -0.2, "0": 2.28}, "formation_energy_with_fermi_level_in_mid_gap_eV": 1.61, "growth_for_these_energies": {"favours_the_defect": "most", "chemical_potentials_from_elements_at_0_K_eV": {"Sr": -8.46, "Ag": -0.47}, "in_equilibrium_with": ["solid IrO₂ from the Materials Project", "solid Ir₂S₃ from the Materials Project", "solid Ag₂S₂O₇ from the Materials Project", "solid SrS₃O₁₀ (structure by analogy)"]}, "unpaired_electrons": {"+1": 0, "0": 1}}, "ground_state": {"method": "r²SCAN", "program": "our DFT code", "energy_above_hull_meV_per_atom": 0, "magnetic_order": "none"}, "notes_on_the_results": {"notes": ["Aligned by the mean electrostatic potential, HSE06's valence-band top lies 0.92 eV below r²SCAN's, and its conduction-band bottom 0.59 eV above r²SCAN's, whose gap is 2.11 eV with the supercell's settings. These values leave out spin–orbit coupling, which hardly changes the ground state's gap. Unless it is said below, a deep level stays put while those edges move, so its depth changes by that edge's shift.", "At a charge of +1, it has 10 O at 2.49 to 2.99 Å, where Ag had 8 O at 2.49 to 3.17 Å. At a charge of 0, with one unpaired electron and 85% of the atoms' spin on one Ir, it has 10 O at 2.51 to 2.99 Å, where Ag had 8 O at 2.49 to 3.17 Å.", "At a charge of 0 the defect can capture a hole from the valence-band top, which frees 2.48 eV. Its luminescence isn't settled, since with the atoms held the charge of +1 didn't stay on the defect, so these numbers are only for information. The atoms then move, by 3.9 amu^½ Å in mass-weighted distance, and give 1.51 eV to phonons, so the emission peaks at 0.98 eV. Of that relaxation, 0.15 eV is the correction for the cell's size, mostly for the ions' polarisation beyond it. The motion and its forces are only those within the cell. By the forces that set off that motion, the phonons' mean energy is 58 meV, and so the Huang–Rhys factor is 26. That makes the band 0.70 eV wide at half its height in the cold, and 0.78 eV at 300 K. The two states' parabolas cross 0.16 eV up, which is the classical barrier to capture without light. Any error in HSE06's gap passes into these energies.", "At a charge of −1 the extra electrons spread widely from each of the search's usual starting structures that settled in PBEsol, whose conduction band lies too low. A DX centre isn't ruled out.", "O₂ is taken as no richer than at 1000 K and 1 bar, and all else is at 0 K. With the Fermi level less than 0.20 eV above the valence-band top its energy is below zero, so it would form until it had pushed the Fermi level back."], "on_the_method": {"known_error": "Twenty donors' levels were 0.15 eV from measured ones on average, but the seven deeper than 0.1 eV were 0.4 off and the worst 1.4; formation energies were 0.5 eV off for Schottky and Frenkel pairs, nearly all in halides, and a like calculation of neutral oxygen vacancies was 0.8 eV off."}}, "run_times": {"this_property": ["Our DFT code, r²SCAN single point (12 atoms, 64 k-points): 7 s on 4 vCPUs (Intel Xeon 6975P-C).", "Our DFT code, HSE06 single point with band energies (12 atoms, 64 k-points, bands at 3 k-points): 55 s on 16 vCPUs (Intel Xeon).", "Our DFT code, r²SCAN single point with band energies (12 atoms, 147 k-points, bands at 4 k-points): 7 s on 4 vCPUs (AMD EPYC 9R45).", "Our DFT code, r²SCAN DFPT Γ-point phonons, permittivity and Born charges with their ground state (12 atoms, 96 k-points, further k-points of its own for the field's response): 40 s on 16 vCPUs (AMD EPYC).", "pydefect, finite-size charge corrections, 11 runs: 2 to 4 s each on 4 vCPUs, summing to 31 s.", "Its runs, timed or not, include those on the perfect crystal, and any on an element, but not those behind its hull of competing phases."]}}